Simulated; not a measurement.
{"formula": "CaLa2CrO6", "space_group": "P-1", "property": "refractive index and optical absorption", "method": {"name": "r²SCAN+U by independent particles, moved to HSE06's gap, without excitons, local fields, phonons or spin–orbit coupling", "program": "dft", "known_error": "We have no test on magnets, and in our tests on 54 other crystals with direct gaps over 1.2 eV, it missed the refractive index measured below the gap by 3% on average."}, "notes": ["The onsets share the error of HSE06's gap. In our tests on 44 magnetic insulators of 3d metals, HSE06 missed the measured gap, mostly an edge of absorption, by 0.7 eV on average, and was usually too wide.", "The remaining notes are on the crystal's structure and ground state.", "r²SCAN+U can choose the wrong magnetic order, or give one to a crystal that really has none.", "With a U, an order of the d orbitals can distort a crystal far more than it really does."], "caution": "Some of these results are doubtful; see the notes after them.", "values": {"refractive_index_at_long_wavelengths": 2.13, "electronic_permittivity": 4.54, "refractive_index_at_589_nm": 2.2, "refractive_index_at_589_nm_by_polarisation": {"at 37° from b": 2.1, "at 6° from a": 2.23, "at 43° from c": 2.27}, "birefringence_at_long_wavelengths": 0.13, "birefringence_at_589_nm": 0.168, "abbe_number": null, "onset_of_direct_absorption_at_1_per_μm_eV": 2.94, "onset_above_band_gap_eV": 0.37, "onset_of_direct_absorption_at_10_per_μm_eV": 3.65, "direct_absorption_at_589_nm_per_μm": 0, "efficiency_of_an_ideal_solar_cell_0.5_μm_thick_by_direct_absorption_percent": 5.0}, "structure": {"cell": {"a": 5.549, "b": 5.674, "c": 5.761, "alpha": 91.7, "beta": 118.74, "gamma": 118.54}, "sites": [["Ca", "1a", 0, 0, 0], ["La", "2i", 0.4906, 0.2494, 0.7283], ["Cr", "1g", 0, 0.5, 0.5], ["O", "2i", 0.1161, 0.808, 0.3412], ["O", "2i", 0.1283, 0.3397, 0.3283], ["O", "2i", 0.4467, 0.7196, 0.828]], "relaxed_in": "r²SCAN+U (U = 1 eV on Cr)", "starting_structure": "a calculated one from the Alexandria database"}, "ground_state": {"method": "r²SCAN+U", "program": "dft", "energy_above_hull_meV_per_atom": 56, "magnetic_order": "antiferromagnetic"}, "notes_on_the_results": {"notes": ["Every transition is moved up by 1.65 eV, which makes the least direct gap 2.59 eV, as in HSE06. The band gap in HSE06 is 2.57 eV, and without phonons nothing is absorbed between the two.", "The transition across r²SCAN+U's least direct gap is forbidden or nearly so: its Kane energy 2|p|²/m is under 0.01 eV. No transition at that point up to 3.0 eV higher has a mean Kane energy of 1 eV.", "Direct absorption that is under 1 per μm, but can still matter in a thick piece, begins at the least direct gap of 2.59 eV.", "Some polarisation reaches 1 per μm at 2.80 eV, and at 3.60 eV all of them do, a spread of 0.80 eV. The first polarisation lies at 45° from c and the last at 43° from b, 87° apart. In between, the strongest absorption falls back to 0.33 per μm, at 3.20 eV.", "Up to 10 eV, the mean ε₂, smoothed, has peaks of 1.4 at 3.8 eV, 1.2 at 5.5 eV, 5.7 at 7.3 eV and 6.8 at 9.7 eV.", "The mean index rises by 0.0652 from 656 to 486 nm, for an Abbe number of 18.4, which doesn't count, since the crystal absorbs at or near those wavelengths.", "Sunlight (AM1.5G) offers 5.4 mA/cm² above the band gap of 2.57 eV, of which a film 500 nm thick on a mirror, with no reflection at its front, absorbs 2.4. With only the radiative loss of a perfect absorber with that gap, a film's efficiency would be 5.0%. That is as uncertain as the absorption near the edge.", "The shift exceeds the gap that it corrects, so the strength of the absorption near the edge is uncertain. Where that absorption is strong, the index is uncertain too, even at long wavelengths. In a magnet one shift for all transitions is crude, and those within an ion's own shell, which colour many such crystals, are missing. r²SCAN+U misplaces the f levels of La, so the transitions from or to them are unreliable.", "The remaining notes are on the crystal's structure and ground state.", "The crystal's relaxation began in space group R-3 with 10 atoms in the primitive cell, and didn't keep that symmetry.", "In our tests on oxides of tetravalent or pentavalent Cr, so narrow a gap in r²SCAN with a U was typically a quarter of HSE06's. So it may be several times too narrow, though the only one that we could set against measurement was too wide."]}, "run_times": {"this_property": ["HSE06 single point with band energies (20 atoms, 24 k-points, bands at 5 k-points, spin-polarised): 66 s on 16 vCPUs (AMD EPYC).", "r²SCAN+U single point with independent-particle optics, 2 runs (20 atoms, 196 k-points, spin-polarised): 2.3 min (1 k-point for the optics, 94 empty bands) and 44 min (126 empty bands) on 16 vCPUs (AMD EPYC).", "Together these used 13 vCPU-hours."]}}